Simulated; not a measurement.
{"formula": "HfPd5", "space_group": "Cmmm", "property": "optical response and colour of a metal", "method": {"name": "r²SCAN", "program": "dft", "known_error": "In our tests on 21 metals, its reflectance near 633 nm missed the measured one by 4 percentage points in the median, but by 19 to 28 in copper, TiN and AuAl₂, and in an earlier test by 38 in VN."}, "notes": ["The spectrum is that of independent particles, without local fields or spin–orbit coupling. The free electrons' damping isn't calculated, but taken as 0.1 eV. The transitions between bands are smeared by 0.1 eV, and their lifetimes, which would smooth peaks and dips, are left out.", "A reflectance is a flat surface's at normal incidence, and the colour is that of its mirror reflection in daylight. They and ε are means over polarisations. The film is free-standing and has that mean ε, and the sunlight is AM1.5G. The sphere is far smaller than the wavelength, and a value for a range is a mean over photon energy. The dip is the lowest clear local minimum from 390 to 750 nm, and its place is only rough.", "The lowest plasmon is taken as the first energy at which ε₁ rises through zero with an ε₂ under 2, or under 5 if that zero is sharp. The strongest peak of energy loss can lie far higher. Over 8 eV ε₁ often grazes zero, so the plasmon can be many eV wide, and another zero could have counted. Its energy hasn't been tested against measurement."], "values": {"unscreened_plasma_energy_of_free_electrons_eV": 4.31, "least_unscreened_plasma_energy_over_polarisations_eV": 3.94, "polarisation_of_plasmon_and_onset": "along a", "lowest_plasmon_eV": 9.24, "interband_onset_eV": null, "reflectance_percent": {"450 nm": 59, "550 nm": 56, "633 nm": 51, "650 nm": 51}, "permittivity_at_633_nm": {"ε1": 7.7, "ε2": 22}, "dip_in_reflectance": {"wavelength_nm": 660, "reflectance_percent": 51}, "interband_ε2": {"0.5 eV": 35, "0.75 eV": 35, "1 eV": 35, "1.25 eV": 30, "1.5 eV": 25, "2 eV": 22, "3 eV": 17, "5 eV": 8.6}, "colour_CIELAB": {"L*": 79, "a*": -2, "b*": -4, "C*": 4}, "sunlight_absorbed_by_an_opaque_piece_percent": 42, "daylight_through_a_10_nm_film_percent": 17, "width_of_hyperbolic_range_eV": 0.0, "absorption_of_a_small_sphere_in_water_um2_per_um3": {"400 to 700 nm": 11, "700 to 1350 nm": 4.9}, "mean_interband_ε2_from_800_to_2500_nm": 32}, "structure": {"cell": {"a": 3.997, "b": 11.711, "c": 3.988}, "sites": [["Hf", "2a", 0, 0, 0], ["Pd", "2c", 0.5, 0, 0.5], ["Pd", "4i", 0, 0.3363, 0], ["Pd", "4j", 0, 0.1662, 0.5]], "relaxed_in": "r²SCAN", "starting_structure": "a calculated one from the Materials Project"}, "ground_state": {"method": "r²SCAN", "program": "dft", "energy_above_hull_meV_per_atom": 0, "magnetic_order": "none"}, "notes_on_the_results": {"notes": ["The free electrons' plasma energy is 4.31 eV (4.5 along a, 3.9 along b and 4.5 along c). The plasmon is given for light polarised along a, where the crystal conducts best. That polarisation's ε₁ first rises through zero at 0.83 eV, but with an ε₂ of 30 that is too damped to count as a plasmon. The lowest zero that is sharp, or has little loss, is the plasmon at 9.24 eV.", "Up to 8 eV, the mean ε₂ of the transitions between bands has a local peak of 29 at 2.4 eV. For light polarised along a, the ε₂ of the transitions between bands is already over 1 at 0.3 eV, the lowest energy that is looked at, so no onset is given. A clear window, in which it stays under 1 just above the plasmon, is looked for only where the plasmon lies under 5 eV.", "At 633 nm, depending on the polarisation, it reflects 55% along a, 48% along b and 50% along c, a contrast of 7 points.", "The absorption of a small sphere of it in water has no strong, clear peak between 0.5 and 5 eV, but rises to 62 μm² per μm³ by 5 eV. The sphere's plasmon needs ε₁ near −3.5 and a small ε₂.", "From 0.59 eV to 1.64 eV, ε₁ is negative for one polarisation and positive for another, and that is the widest of several such stretches. But to count as hyperbolic it has to be larger in size than ε₂ in both, and no such range is 0.05 eV wide. Within that stretch it comes nearest at 0.74 eV, where ε is −6.8 + 30i along a, 8.9 + 44i along b and −7.0 + 44i along c."]}, "run_times": {"this_property": ["r²SCAN single point with independent-particle optics (6 atoms, 648 k-points, 59 empty bands): 25 min on 4 vCPUs (AMD EPYC)."]}}